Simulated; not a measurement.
{"step": "Al(CH3CH(CH3)O)Cl2* → Al(CH3CH(CH3)O)Cl* + Cl*", "face": "γ-TiAl(110)", "about": "Part of a network of reactions for the thermal atomic layer deposition of TiAl on itself. The slab was cut from the crystal at rev-vdW-DF2's lattice (a = 2.808, c = 4.064 Å), and is 8.4 Å thick, with its lowest 57% of atoms held and Al outermost. Its indices are those of the usual four-atom cell, whose a is √2 times that one. In rev-vdW-DF2 it had the lowest surface energy, by only 1 to 3%, of 8 endings of 5 low-index faces that aren't polar, each in its smallest cell, at chemical potentials midway between those of the film's equilibria with its two neighbouring solids. In rev-vdW-DF2's tests of this slab with Cl, CO and an adatom, a finer k-mesh than the energies' moved an energy of adsorption by up to 0.02 eV (1.3%), a wider cell (where the site was the same) by 0.02 eV (1.4%), and more held layers by 0.09 eV (6.0%), where the percentages are of those energies' mean size. The film is taken to be this form of the crystal, though it may grow in another, or be amorphous. The clean slab has no moment in rev-vdW-DF2, but r²SCAN+rVV10 has a magnetic state that is 5 meV an atom lower, which isn't used.", "method": "Plane-wave PAW DFT in our DFT code. rev-vdW-DF2 made the structures and vibrations, from starts that learned potentials proposed, and r²SCAN+rVV10, optB88-vdW and RPBE are single points on those structures. optB88-vdW is close kin to rev-vdW-DF2, so their agreement shows little, and RPBE has no dispersion, so it binds large fragments too weakly. A star marks what is adsorbed. Each fragment is alone in its cell on a clean face, where a film that grows is crowded and rough. Energies are electronic, with no zero-point energy unless they say so. The slab is Al48Ti36, with its lowest 48 atoms held, in a cell of 1.37 nm² by 27.5 Å, with a dipole correction. Its k-mesh is 2×2 shifted for structures and 3×3 for energies, which are extrapolated from a Gaussian smearing of 0.2 eV. Each energy had a search for lower electronic states. rev-vdW-DF2's also tested for a magnet, and the other methods have spin only where it found one. Wavenumbers are with the slab held still, so by the reduced mass the stretch of a bond to one of its atoms is too low, by up to about half where that atom is much the lighter. Reactants and products are each at their lowest found, and apart, from runs that aren't among those timed here. Free molecules and solids were relaxed in rev-vdW-DF2 too, in cells and meshes of their own, and each method has one cutoff for them and the slab. Atoms count as bonded within 1.22 times the sum of their covalent radii plus 0.1 Å, and hollows of different stacking aren't told apart.", "search": "The learned potential PET-MAD began 18 scans and 40 guesses with the bonds half made, and refined the lowest, which it also tried at 24 other places. Another learned potential climbed from 32 copies of the lowest tops. DFT tried 4 of the lowest paths, and a lower one may exist. Moves between sites and conformers are taken to be faster than the step. One calculator jumped between all these structures, which is the likely cause of any warning on its trajectory's energy.", "known_errors": ["Against 15 barriers of small molecules on Ru, Rh, Ir and NiAl, derived from measurements (three are those of functionals that match molecular beams, one of them RPBE), the mean absolute error was 0.41 eV (46% of the mean size) in rev-vdW-DF2, 0.50 (55%) in r²SCAN+rVV10, 0.35 (39%) in optB88-vdW and 0.16 (18%) in RPBE. On average rev-vdW-DF2 put the 7 from the gas 0.56 eV (77%) too low, the 5 splittings on the surface 0.29 eV (31%) too low and the 3 recombinations 0.28 eV (22%) too high. In rev-vdW-DF2, 29 differences between them of over 0.2 eV (0.87 on average) were 58% off, and 86% had the right sign. So rev-vdW-DF2 missed our pass mark (0.2 eV and 25%, with differences under 50% off and 85% right in sign). RPBE met it. Trends between faces are barely tested. No measured case had a halogen, a precursor or a large ligand, or was on Mo or a silicide.", "In all 26 whole reactions that were checked against tabulated enthalpies (of metal halides, carbonyls and RuO₄), all four methods put the way from the gaseous precursor to the film too far uphill, by a mean 1.6 to 1.9 eV a molecule (47% to 57% of the mean size). Their spread doesn't show this error, and how it's shared among the steps is unknown.", "A random 162 steps were searched again on PET-MAD alone, about three times as hard and from another seed. In rev-vdW-DF2 its top was over 0.1 eV lower (about 14% of a typical barrier) in 24, and that much higher in 11. Only 10 of the lower ones were converged saddles that lead to the products, and those were at most 0.5 eV lower.", "As a test of the program alone, VASP made r²SCAN+rVV10 single points on the same structures for 1099 steps of smaller fragments without spin. Its barriers differed from our DFT code's by a mean 0.004 eV (0.6% of their mean size), and by at most 0.03."], "outcome": "The top is a saddle that was converged on DFT's forces, with a negative curvature along its mode. DFT relaxations from its two sides gave the structures before and after it. Those could stop at 0.05 eV/Å, so either may be a shelf and no true minimum.", "top_above_the_reactants_eV": {"rev-vdW-DF2": 0.28, "r²SCAN+rVV10": 0.34, "optB88-vdW": 0.29, "RPBE": 0.28, "range": "0.06 eV, 20% of their mean size (0.06 eV without RPBE)"}, "top_above_the_free_molecule_eV": {"rev-vdW-DF2": -2.32, "r²SCAN+rVV10": -2.45, "optB88-vdW": -2.38, "RPBE": -1.2, "range": "1.25 eV, 60% of their mean size (0.13 eV without RPBE)", "signs": "agree"}, "reaction_energy_eV": {"rev-vdW-DF2": 0.28, "r²SCAN+rVV10": 0.34, "optB88-vdW": 0.31, "RPBE": 0.22, "range": "0.12 eV, 42% of their mean size (0.06 eV without RPBE)", "signs": "agree"}, "rates": {"about": "By transition-state theory, at kT/h over the highest in free energy of the top and the two sides, with no tunnelling, diffusion or count of equivalent paths. Where two fragments meet, a constant is per site, and is to be multiplied by both coverages. The adsorbate's atoms vibrate harmonically on a rigid slab, with imaginary modes and those under 50 cm⁻¹ raised to that, which understates the entropy of what is loosely bound.", "°C": [200, 300, 400], "forward": {"rev-vdW-DF2_zero_point_change_to_the_top_eV": -0.01, "rev-vdW-DF2_prefactor_over_the_top_at_300_°C_per_s": "5.7e+12", "log10_rate_constant_per_s": {"rev-vdW-DF2": [9.8, 10.4, 10.7], "r²SCAN+rVV10": [9.2, 9.9, 10.3], "optB88-vdW": [9.8, 10.3, 10.7], "RPBE": [9.9, 10.5, 10.8], "range": [0.7, 0.6, 0.5], "range_without_RPBE": [0.6, 0.5, 0.4]}}, "backward": {"rev-vdW-DF2_zero_point_change_to_the_top_eV": 0.0, "rev-vdW-DF2_prefactor_over_the_top_at_300_°C_per_s": "2.4e+12", "log10_rate_constant_per_s": {"rev-vdW-DF2": [12.4, 12.4, 12.4], "r²SCAN+rVV10": [12.3, 12.3, 12.3], "optB88-vdW": [12.5, 12.5, 12.5], "RPBE": [11.8, 11.9, 12.0], "range": [0.7, 0.6, 0.5], "range_without_RPBE": [0.2, 0.2, 0.2]}}, "from_the_gas": {"about": "Of an ideal gas that is trapped at every collision, and then either leaves or takes this step, on 15 sites a nm².", "collisions_per_site_and_s_at_10_Pa": [6400.0, 5900.0, 5400.0], "log10_chance_per_collision": {"rev-vdW-DF2": [0.0, 0.0, 0.0], "r²SCAN+rVV10": [0.0, 0.0, 0.0], "optB88-vdW": [0.0, 0.0, 0.0], "RPBE": [0.0, 0.0, 0.0], "range": [0.0, 0.0, 0.0], "range_without_RPBE": [0.0, 0.0, 0.0]}}}, "in_rev-vdW-DF2": {"apart": {"Al(CH3CH(CH3)O)Cl2*": "Al to 4 Al and 1 Ti; O to 1 Al; Cl to 1 Al", "Al(CH3CH(CH3)O)Cl*": "Al to 4 Al and 1 Ti; O to 1 Al", "Cl*": "Cl to 2 Al"}, "along_the_path": {"before": {"eV_against_the_top_on_the_structures_mesh": -0.27, "parting_Al1–Cl14_Å": 2.35, "bonded": "Al to 4 Al and 1 Ti; O to 1 Al; Cl to 1 Al"}, "top": {"eV_against_the_top_on_the_structures_mesh": 0.0, "parting_Al1–Cl14_Å": 3.16, "bonded": "Al to 4 Al and 1 Ti; O to 1 Al; Cl to 2 Al"}, "after": {"eV_against_the_top_on_the_structures_mesh": -0.04, "parting_Al1–Cl14_Å": 3.53, "bonded": "Al to 4 Al and 1 Ti; O to 1 Al; Cl to 2 Al"}}, "at_the_top": {"bonds_to_the_slab_Å": {"Al1–Ti(s)": [2.63], "Al1–Al(s)": [2.75, 2.86, 2.88, 2.97], "O12–Al(s)": [1.9], "Cl14–Al(s)": [2.31, 2.82]}, "own_bonds_Å": {"C2–C6": 1.52, "C6–C8": 1.52, "Al1–O12": 1.84, "C6–O12": 1.47, "Al1–Cl13": 2.16}, "bader_charge_e": -1.46, "bader_charges_e": {"Al1": 1.13, "C2": 0.02, "C6": 0.45, "C8": 0.02, "O12": -1.47, "Cl13": -0.82, "Cl14": -0.84}, "work_function_eV": {"clean": 4.29, "with_it": 4.37}, "d_band_centre_of_the_bonded_atoms_when_clean_eV": 1.13, "largest_move_of_a_slab_atom_Å": 0.21, "wavenumbers_cm-1": "64i 20 47 57 61 67 98 102 130 173 177 230 241 269 320 370 414 425 476 591 816 903 908 916 1086 1127 1159 1322 1334 1351 1365 1427 1429 1441 1451 2926 2932 2955 2997 3006 3014 3018", "structure_Å": "Al1 0.00 0.00 1.36; C2 2.12 2.86 3.41; H3 2.95 3.18 2.76; H4 1.22 3.43 3.15; H5 2.40 3.10 4.45; C6 1.87 1.37 3.28; H7 1.05 1.07 3.95; C8 3.10 0.52 3.55; H9 3.47 0.71 4.57; H10 2.87 -0.55 3.46; H11 3.91 0.77 2.84; O12 1.38 1.08 1.93; Cl13 -0.69 -1.06 3.11; Cl14 -1.98 2.32 2.16; Ti(s) -0.09 -0.08 -1.27; Al(s) 2.01 -1.50 -0.05; Al(s) -2.18 -1.49 0.00; Al(s) 2.07 1.37 0.17; Al(s) -2.20 1.31 0.10; Al(s) -2.12 4.15 0.02"}}, "notes": ["No barrier was sought between the gas and its adsorbed state."], "run_times": ["a search for a fragment's poses with the learned potential PET-MAD (98 atoms): 926 s on 16 vCPUs (Intel Xeon).", "a search for a step's saddles with the learned potential PET-MAD (98 atoms): 685 s on 16 vCPUs (AMD EPYC).", "rev-vdW-DF2 search for a saddle and its ends in our DFT code, with the learned potential PET-MAD choosing the steps, 2 runs (98 atoms): 1,022 to 1,349 s each on 16 vCPUs (Intel Xeon).", "rev-vdW-DF2 relaxation of a slab in our DFT code (84 atoms): 24 s on 16 vCPUs (AMD EPYC).", "rev-vdW-DF2 single point on a slab in our DFT code, with a search for lower electronic states, 3 runs (84 to 98 atoms): 22 to 434 s each on 16 vCPUs (AMD EPYC).", "r²SCAN+rVV10 single point on a slab in our DFT code, with a search for lower electronic states, 2 runs (84 to 98 atoms): 122 to 263 s each on 16 vCPUs (AMD EPYC, Intel Xeon).", "optB88-vdW single point on a slab in our DFT code, with a search for lower electronic states, 2 runs (84 to 98 atoms): 37 to 243 s each on 16 vCPUs (AMD EPYC, Intel Xeon).", "RPBE single point on a slab in our DFT code, with a search for lower electronic states, 2 runs (84 to 98 atoms): 27 to 143 s each on 16 vCPUs (AMD EPYC, Intel Xeon).", "searches for saddles and their ends with a learned potential, and not DFT (98 atoms): 8 s on one shared H100.", "rev-vdW-DF2 force constants of an adsorbate by finite differences in our DFT code, 3 runs (98 atoms): 470 to 945 s each on 16 vCPUs (AMD EPYC, Intel Xeon)."]}